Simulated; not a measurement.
{"formula": "Pd3B", "space_group": "Pnma", "property": "dilute substitutional solute", "of": {"solute": "Al"}, "method": {"name": "r²SCAN supercell, relaxed in a fixed cell and corrected for its strain", "program": "dft", "known_error": "In pure non-magnetic metals, plain r²SCAN missed 22 measured heats of solution by 0.13 eV on average and up to 0.5, 32 changes of volume by 0.6 Å³ and up to 3.8, with transition metals' the worst, and 18 bindings with a vacancy by 0.07 eV and up to 0.2, and all three heats at saturation were 0.3 to 0.7 eV too high; no compound was checked."}, "notes": ["One atom of Al took the place of one of B or Pd in a supercell of 64 atoms that repeats every 9.7 Å, and the atoms were relaxed in the fixed cell. Each of three unlike sites was calculated.", "An element's sites are numbered in the order in which the structure lists them."], "structure": {"cell": {"a": 5.483, "b": 7.629, "c": 4.862}, "sites": [["Pd", "4c", 0.0387, 0.25, 0.1587], ["Pd", "8d", 0.1791, 0.0718, 0.6762], ["B", "4c", 0.3886, 0.25, 0.9349]], "relaxed_in": "r²SCAN", "starting_structure": "a measured one from the Crystallography Open Database"}, "values": {"replaces": "B", "heat_of_solution_from_its_element_eV": -1.2, "chemical_potential_of_the_replaced_atom_for_that_heat_from_its_element_eV": -0.56, "replaces_at_saturation": "Pd", "site_at_saturation": ["Pd", "8d", 0.1791, 0.0718, 0.6762], "heat_of_solution_at_saturation_eV": 0.86, "change_of_volume_Å3_per_solute_atom": 8.9}, "ground_state": {"method": "r²SCAN", "program": "dft", "energy_above_hull_meV_per_atom": 0, "magnetic_order": "none"}, "notes_on_the_results": {"notes": ["Its heat of solution on B is −1.20 eV, counted from fcc Al (space group Fm-3m), so dissolving it gives off heat. That is for the growth of the host that favours the solute most, with a chemical potential, counted from the element at 0 K, of −0.56 eV for B, in equilibrium with solid Pd₄B from Alexandria. The heat would be −1.16 eV on Pd2 and −0.82 eV on Pd1, in the growth that favours each. So those differences needn't be site preferences. The Al prefers the site of B to that of Pd2 by 0.10 eV where the host is grown poorest in B, and the site of Pd2 to that of B by 0.17 eV where it is poorest in Pd. At saturation the heat on Pd2 is 0.86 eV, with chemical potentials, counted from the elements at 0 K, of −2.02 eV for Al and −0.23 eV for Pd, in equilibrium with solid Pd₂B from the Materials Project and solid Pd₂Al from the Materials Project. The higher the heat at saturation, the less dissolves.", "With the Al on B, relaxing moves the nearest atoms: 6 Pd by 0.19 Å outwards on average. The Al ends 0.05 Å off the site, and as nearest neighbours has 8 Pd at 2.35 to 2.67 Å. By the cell's stress and the host's bulk modulus, each atom of Al would swell the crystal by 8.9 Å³, or 70% of a mean atom's volume. For the fixed cell's strain, 0.04 eV has been taken off its energy there. For a large misfit, larger cells changed the heats by up to 0.2 eV in our three tests, and may change them by more. This state has no moments, and no run started with one on the solute.", "On Pd2 the Al would change the volume by −0.8 Å³, and has 3 B at 2.50 to 2.68 Å and 11 Pd at 2.62 to 2.97 Å. On Pd1 it would change the volume by −0.2 Å³, and has 2 B at 2.38 to 2.43 Å and 7 Pd at 2.71 to 2.79 Å.", "No site between the atoms was calculated. Each cell was relaxed again after the Al had been pushed 0.3 Å off its place, so that no symmetry could hold it. That gained no more than 0.02 eV. A lower form may still have been missed. Zero-point motion and the entropy of vibrations are left out."]}, "run_times": {"this_property": ["Choice of a supercell: 2 s on 16 vCPUs (AMD EPYC).", "r²SCAN single point, 9 runs: from 18 s (16 atoms, 768 k-points) to 6.7 min (64 atoms, 192 k-points) on 16 vCPUs (AMD EPYC), summing to 24 min.", "r²SCAN relaxation in a fixed cell, 9 runs (64 atoms, 3×3×3 k-mesh): from 52 s (4 steps) to 2.5 min (5 steps) on 16 vCPUs (AMD EPYC), summing to 15 min.", "Together these used 10 vCPU-hours.", "Its runs, timed or not, include those on the perfect crystal, but not any shared ones behind its elements' energies and its competing phases."]}}